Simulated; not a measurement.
{"formula": "Sb2Se", "space_group": "C2/m", "property": "Bader charges", "method": {"name": "r²SCAN+rVV10, with Bader's analysis of the density", "program": "our DFT code", "known_error": "In our tests on over 100 crystals, our DFT code's and VASP's mean charges of an element differed by 0.01 e in the median, and by about 0.3 e at most, in perchlorates, where our DFT code's match a calculation with all the electrons."}, "notes": ["Sites are numbered by element in the order of the structure's list, and are given only where an element's atoms differ by 0.05 e or more.", "A Bader charge is not an oxidation state: in a salt it's usually smaller, and in an alloy it also counts how the atoms share the space.", "Our own script averages the atoms' charges, and gives any maximum of the density on a bond between two like atoms of a non-metal or metalloid to those atoms.", "Electrons between the atoms, as in an electride, count as an atom's unless the density has a maximum there.", "The values leave out spin–orbit coupling."], "caution": "The crystal's structure or ground state is in some doubt; see the notes after the results.", "structure": {"cell": {"a": 12.671, "b": 4.177, "c": 7.279, "beta": 121.47}, "sites": [["Sb", "2a", 0, 0, 0], ["Sb", "2d", 0, 0.5, 0.5], ["Sb", "4i", 0.1747, 0, 0.8291], ["Se", "4i", 0.3582, 0, 0.701]], "relaxed_in": "r²SCAN+rVV10", "starting_structure": "a calculated one from the Alexandria database"}, "values": {"mean_charges_e": {"Sb": 0.31, "Se": -0.62}, "charges_of_unlike_sites_e": {"Sb1": 0.63, "Sb2": 0.29, "Sb3": 0.16}, "mean_basin_volumes_Å3": {"Sb": 26.9, "Se": 28.4}}, "ground_state": {"method": "r²SCAN+rVV10", "program": "our DFT code", "energy_above_hull_meV_per_atom": 75, "magnetic_order": "none"}, "notes_on_the_results": {"notes": ["The remaining notes are on the crystal's structure and ground state.", "Another structure of this formula, one built by analogy with a form of Sb₂Te, in space group P-3m1, whose strongest bonds, judged by their lengths, form layers, lies 53 meV per atom below the crystal."]}, "run_times": {"this_property": ["Our DFT code, r²SCAN+rVV10 single point with Bader charges (6 atoms, 576 k-points): 11 s on 16 vCPUs (AMD EPYC)."]}}